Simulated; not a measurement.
{"film": "amorphous In–Ga oxide (In:Ga = 1:2)", "defect": "a proton", "series": "Protons in whole cells of amorphous In–Ga–Zn oxides, from film to film", "method": "Plane-wave PAW DFT in our DFT code, at the one k-point (¼, ¼, ¼) and at the film's own fixed lattice. r²SCAN found the structures, with the middle of a smooth cutoff at 330 eV in the searches and then at 540 eV. HSE06, DD-PBE0 and HISS are single points at those structures, at 510 eV. DD-PBE0 has 1/ε∞ = 0.284 of exact exchange, by the film's calculated ε∞, and HISS is a double range-separated hybrid. An even number of electrons was relaxed without spin, and then tested for a lower magnetic state in r²SCAN, but not in the hybrids. \"HSE06, relaxed\" has each structure converged again in HSE06. The search alone was at the k-point (½, ½, ½). A site is named by the metals about its O in the perfect film. The proton was relaxed from three starts on every O, and from more on the lower ones, with no anneal of the film. The hydride was relaxed in holes throughout the cell, and again about the lowest. A minimum or a hop wasn't kept if its atoms that move over 0.5 Å are 20 or more, and form a chain across the cell, and so join their own images. A glass can relax for good when it's disturbed. So at low or limiting minima the defect was undone and the film relaxed, and any gain of over 0.05 eV was added back there, and at each minimum that is nearer to that film than to the first. That test can miss a gain, so a low site may still owe some of its depth to one. It can also find a gain that a form hadn't taken, which puts that form too high. At −1, H was also searched throughout the cell as a hydroxyl beside two electrons that metals trap, mostly by drawing two metals together as the O between them made way. That search was at (¼, ¼, ¼), and passed over any form whose undoing left the glass itself lower. Each such form has its own correction for images. It had no hops, so how fast it arises is unknown. The table's energies are r²SCAN single points at 540 eV on the search's structures. An O's lowest minimum may also be one that the search for hops came upon, and the low sites were searched hardest. The cell's lowest were relaxed again at 540 eV. A linear fit of ours, of the hybrids' energies to interatomic distances, then picked any further minima of charge +1 that a hybrid might put under the lowest, and up to three of those were converged too. One was passed over if it lay in another relaxed film, or if its own or a neighbour's undoing showed a gain in r²SCAN, or by that fit one of over half its depth in a hybrid. No value is the fit's. A formation energy has the Fermi level at the same method's conduction edge, with the atoms at rest, counts O from ½O₂ and H from ½H₂, and has Kumagai and Oba's correction for a charge's images, as the mean over the cell's converged structures at that charge. The level is the Fermi level at which the lowest forms that were found at the two charges tie, wherever they lie in the cell. It's counted from that edge, so one in the gap is negative. Lengths, charges and harmonic wavenumbers are r²SCAN's. In, Ga and Zn count as bonded to O within 2.65, 2.35 and 2.5 Å, and to H within 2.45, 2.2 and 2.25. A bond to O is broken or made if it passes that by 0.15 Å on both sides.", "film's_making": "The film is modelled by 8 cubic, periodic and stoichiometric cells of 180 atoms, with no surface and no hydrogen of their own. A learned potential cooled each from a melt, at 10 K/ps from 1,900 to 700 K, at no pressure. r²SCAN relaxed the cells to zero pressure, though a cube keeps a shear stress of about 1 GPa, and aged them: it put a vacancy (neutral, and +2) or a proton at each O, or a hydride beside each metal atom, relaxed, undid that and relaxed again, and kept any form that was over 0.04 eV lower with no O–O or metal–metal bond. A wider search can still find lower ones. A sputtered or ALD film isn't made so, and its structure may differ.", "known_errors": "In six cells of different compositions, r²SCAN's search for the proton went on with more starts at every O and about 70% more hops, which lowered the lowest site in one, by 0.06 eV. An anneal by a learned potential, of 32 ps at up to 900 K, then led to a deeper site in two, by 0.12 and 0.18 eV (9 and 15% of the long-range barrier), or in all six, by up to 0.5, if changes that span the cell count. None of those cells was of lowered density. Some of a site's depth in a hybrid may be a gain of the film's that r²SCAN lacks. The remaining tests were of defects at single sites in such films. Forms in five compositions were relaxed again in cells eight times as large, in r²SCAN at the lower cutoff and with no new search. Some bare vacancies then gave their electrons to the band, and fell by 0.4 to 1.5 eV (30% of r²SCAN's gap or more), so the small cell can hold forms that a film wouldn't. They were all three neutral ones whose filled level lay within 0.3 eV of the conduction edge, three of 13 from there to 0.7, and seven of nine at +1 within 0.6, but none of 13 deeper forms. With electrons kept at the defect, 39 levels moved by 0.05 eV (root mean square; 4% of that gap), and 81 formation energies by 0.06, but 20 others, in which more than five atoms move over 0.5 Å, by 0.18 (15%). At the same structures, 16 r²SCAN levels differed in VASP by 0.04 eV, and 40 formation energies by 0.07 (root mean squares; 3 and 5% of the gap). From each method's conduction edge, 29 levels lay on average 0.57 eV higher in r²SCAN than in the RPA with G₀W₀'s edge, and 0.40 higher in HSE06 (19 and 14% of G₀W₀'s gap). DD-PBE0's and HISS's differed from the RPA's by 2 and 5% of it (root mean squares), though their gaps are 17% wider. Those tests were made before the hydroxyl was searched at −1. With about twice the starts its energy stayed within 0.05 eV at 17 of 24 sites, fell at six, by up to 0.3 eV (about 25% of r²SCAN's gap), and rose at one, by 0.4. A site then also starts from the whole cell's other minima, which lowered about one in eight, by a median of 0.3 eV and up to 1.2. Others may be missed by as much. In cells eight times as large, 20 forms with two electrons trapped beside one H were relaxed again too. Five of the nine whose filled level lay over r²SCAN's conduction edge or within 0.3 eV of it gave them to the band, but none of 11 deeper ones. With their electrons kept, their levels moved by 0.05 eV (root mean square; 3% of r²SCAN's gap). With the hydroxyl, 13 r²SCAN levels differed in VASP by 0.02 eV (2% of the gap), and 11 lay on average 0.57 eV over the RPA's, HSE06's 0.36 over, DD-PBE0's 0.04 under and HISS's 0.06 over (19, 12, 1 and 2% of G₀W₀'s gap). The correction for images puts its whole charge at the H, which by a model of two point charges lowers its level by about 0.02 eV.", "lab_check": "We found no measured thermodynamic level or formation energy of this defect in an amorphous film, so those and their trends with composition are unchecked. r²SCAN and HSE06 make H a shallow donor in crystalline ZnO, In₂O₃ and β-Ga₂O₃, as H or muonium is observed to be, while DD-PBE0 and HISS put its (+1/−1) level 0.3 eV under β-Ga₂O₃'s conduction edge. In dense amorphous InGaZnO₄ each method makes the lowest H⁺ stabler than the lowest H⁻ up to the conduction edge, in all eight cells, and in HSE06 no neutral atom was stable at any of 58 sites, as measured carriers and muons imply. A hydroxyl beside two trapped electrons, which was searched after that check, is stabler than the cell's lowest H⁺ at the edge in one of them in DD-PBE0 and HISS, and in none in r²SCAN or HSE06. With no bar set, H⁻'s filled level there (at the 50 or so sites where it stood out from the valence band) was on average 27% shallower in HSE06 than a measured state that grows with H but may be OH's, and 3 to 6% deeper in HISS and DD-PBE0. Five of hydrogen's harmonic wavenumbers in crystalline ZnO and In₂O₃ were 5.3% from measured ones in r²SCAN (root mean square, with the stretches' anharmonicity taken out), which just misses our bar of 5%. HSE06's gap of amorphous InGaZnO₄ is 21% under measured ones, and DD-PBE0's and HISS's are 8 to 9% over.", "cell": {"name": "cell 6", "atoms": "In24 Ga48 O108", "side_Å": 13.07, "film's_density_g/cm³": 5.82, "defects_per_cm³": "4e+20"}, "table_in_r²SCAN": {"columns": "the O and its metals; and at its lowest minimum, H's distances to that O and to the next in Å, the furthest move of an atom of the film in Å, and the energy. Energies are in eV, over the table's lowest.", "rows": ["72 InGa2 1.033 1.65 0.7 1.08", "73 Ga3 0.980 2.04 0.8 0.76", "74 Ga3 0.973 1.92 0.5 0.49", "75 Ga3 0.999 1.61 0.7 0.91", "76 InGa2 0.982 1.87 0.5 0.88", "77 InGa2 0.982 1.93 0.4 0.30", "79 Ga3 1.002 1.80 0.7 1.38", "80 In2Ga 0.984 1.87 0.9 0.77", "81 InGa2 0.995 1.86 0.3 1.24", "82 InGa2 0.976 2.11 0.4 0.63", "83 InGa2 0.973 2.21 0.3 0.28", "84 In2Ga 0.976 1.85 0.6 0.64", "85 In3 0.977 2.01 0.6 0.86", "87 In2Ga 0.984 1.94 0.7 0.62", "88 InGa3 0.999 1.65 0.7 1.17", "89 InGa2 0.991 1.74 1.0 1.09", "90 In2Ga2 1.005 1.67 0.6 1.22", "91 In2Ga 0.998 1.70 0.7 0.63", "92 Ga2 1.002 1.64 0.4 0.64", "93 Ga3 1.023 1.60 0.6 0.08", "94 In2Ga 0.981 1.88 0.3 0.28", "95 In2Ga 0.981 1.98 1.0 0.71", "96 In2Ga2 1.027 1.50 0.4 1.38", "97 Ga3 0.990 1.98 0.5 1.11", "98 In2Ga2 1.001 1.61 1.8 0.62", "99 InGa2 0.996 1.70 0.7 0.94", "100 InGa2 0.976 2.01 0.5 0.96", "101 InGa2 0.991 1.80 0.2 0.62", "102 In2Ga 1.022 1.60 0.3 0.83", "103 In4 0.972 2.16 0.6 0.51", "104 InGa2 0.983 2.10 0.7 0.88", "105 InGa2 1.016 1.66 1.1 1.16", "107 InGa2 1.004 1.60 0.4 0.87", "108 InGa2 1.011 1.71 0.7 1.03", "109 In2Ga2 1.035 1.52 0.8 0.95", "110 In2Ga 0.991 1.80 0.2 0.46", "112 Ga3 0.989 1.93 0.2 0.99", "113 Ga3 0.973 1.95 1.1 0.51", "114 InGa2 0.996 1.65 0.3 0.89", "115 InGa2 0.986 1.69 0.9 0.48", "116 InGa2 0.977 2.20 0.4 1.60", "117 In3Ga 1.030 1.51 0.3 1.54", "118 Ga2 0.996 1.77 0.5 0.00", "119 InGa2 1.057 1.49 0.3 1.02", "120 InGa2 1.001 1.59 0.3 0.94", "121 Ga3 0.976 2.19 0.3 1.16", "122 Ga3 0.987 1.73 0.3 1.06", "123 In2Ga2 0.996 1.76 1.1 0.68", "124 InGa3 1.011 1.53 1.7 0.46", "125 InGa2 1.013 1.68 0.6 1.08", "126 In3Ga 1.001 1.67 0.4 0.97", "127 InGa2 1.025 1.62 0.3 0.72", "128 InGa2 0.987 1.85 0.4 0.77", "129 Ga3 1.009 1.56 0.8 0.70", "130 Ga3 0.966 2.70 1.3 0.62", "131 InGa3 0.992 1.70 0.3 1.13", "132 In2Ga 1.001 1.63 0.5 1.09", "133 InGa2 0.981 2.32 0.4 1.24", "134 Ga3 0.998 1.66 0.9 0.56", "135 Ga3 1.002 1.59 1.1 0.11", "136 InGa2 0.985 2.27 0.3 0.77", "137 In2Ga 0.977 2.09 0.6 0.57", "138 In2Ga 0.990 1.96 0.4 0.87", "139 In2Ga 0.975 2.26 0.2 0.77", "140 In2Ga 0.976 2.00 0.3 0.63", "141 InGa2 0.972 2.52 0.4 0.91", "142 InGa2 1.005 1.60 0.4 0.82", "143 In3 0.976 1.93 0.8 0.53", "144 InGa2 0.975 2.19 0.6 1.06", "145 In2Ga2 0.992 1.68 0.4 0.47", "146 InGa2 0.981 1.76 0.3 0.73", "147 In2Ga 1.005 1.63 0.3 0.59", "148 In2Ga2 0.987 1.84 0.4 0.70", "149 In2Ga2 0.993 1.68 0.6 0.96", "150 InGa2 0.965 2.44 1.2 0.15", "151 In2Ga 0.997 1.74 1.0 0.59", "152 InGa2 1.012 1.59 0.4 0.96", "153 InGa2 1.002 1.59 0.3 1.78", "154 In4 1.003 1.59 0.9 0.67", "155 In2Ga2 0.988 1.66 0.7 0.60", "156 InGa2 1.013 1.56 0.8 0.92", "157 In2Ga2 0.998 1.66 0.8 0.74", "158 InGa2 0.982 2.03 0.3 1.68", "159 InGa2 1.011 1.79 0.3 1.05", "160 InGa3 1.029 1.59 0.3 1.35", "161 InGa2 1.010 1.69 0.4 0.62", "162 InGa2 0.988 1.84 0.4 0.81", "163 InGa2 1.065 1.44 0.4 0.36", "164 InGa2 0.973 2.35 0.5 0.67", "165 Ga3 0.985 1.77 0.8 0.19", "166 Ga3 0.999 1.71 0.9 0.57", "167 In2Ga2 0.986 1.80 0.9 0.86", "168 InGa2 0.975 2.07 0.3 1.06", "169 Ga3 0.974 1.89 0.2 0.47", "170 InGa3 1.027 1.48 0.6 1.12", "171 InGa2 0.972 2.50 0.4 1.26", "172 InGa2 1.009 1.51 0.7 0.29", "173 InGa2 1.036 1.49 0.8 0.43", "174 InGa2 1.013 1.63 1.4 0.25", "175 In3 1.002 1.76 0.6 0.69", "176 In2Ga 1.035 1.56 0.9 1.02", "177 In2Ga2 0.998 1.62 0.8 1.35", "178 In2Ga 1.000 1.60 0.3 0.60", "179 InGa2 0.970 2.06 1.6 0.64"], "mean_eV": 0.8, "standard_deviation_eV": 0.35, "mean_by_metals_eV": {"In2Ga": "0.69 at 17 sites", "Ga3": "0.69 at 17 sites", "In3": "0.69 at 3 sites", "InGa2": "0.86 at 44 sites", "In2Ga2": "0.88 at 12 sites", "InGa3": "1.04 at 5 sites"}}, "O_on_which_no_minimum_was_kept": {"In2Ga": 1, "InGa2": 1, "Ga3": 1, "In3Ga": 1}, "cell's_gap_eV": {"r²SCAN": 1.98, "HSE06": 3.03, "DD-PBE0": 4.06, "HISS": 4.0, "HSE06, relaxed": 3.09}, "lowest_at_charge_+1": [{"site": "O 118 (Ga2)", "its_metals_in_the_perfect_film_(and_how_many_O_each_has)": "Ga at 1.77 Å (4 O), Ga at 1.78 Å (4 O)", "hydrogen_is": "a hydroxyl", "hydrogen": [{"nearest_O_Å": 0.996, "next_O_Å": 1.77, "between_those_O_Å": 2.7, "nearest_O's_metals": "Ga at 1.88 Å (4 O), Ga at 1.90 Å (4 O)", "Bader_charge_e": 0.65}], "H's_wavenumbers_cm⁻¹": [3170, 1200, 729], "film's_change": {"furthest_move": "O by 0.47 Å", "bonds_broken": "1 Ga–O"}, "atoms_within_3.5_Å_xyz": "H 0.00 0.00 0.00; O -0.86 0.31 0.38; O 1.12 -0.36 -1.33; Ga -1.88 0.67 -1.16; Ga -1.18 0.26 2.26; O 0.52 2.81 -0.79; Ga 2.37 -1.58 -0.82; O 2.79 0.86 0.60; O 1.73 -2.34 0.77; O -2.23 -1.06 -1.74; O -0.86 0.94 -2.77; Ga 2.22 2.01 -0.71; Ga 0.48 -0.38 -3.03; O -0.97 -3.03 0.49; O -0.70 -1.38 3.01; O -0.20 1.54 3.08", "formation_energy_eV": {"r²SCAN": -0.9, "HSE06": -0.74, "DD-PBE0": -0.32, "HISS": -0.41, "HSE06, relaxed": -0.71}}, {"site": "O 93 (Ga3)", "its_metals_in_the_perfect_film_(and_how_many_O_each_has)": "Ga at 1.82 Å (4 O), Ga at 1.83 Å (4 O), Ga at 2.15 Å (5 O)", "hydrogen_is": "a hydroxyl", "hydrogen": [{"nearest_O_Å": 1.023, "next_O_Å": 1.6, "between_those_O_Å": 2.61, "nearest_O's_metals": "Ga at 1.87 Å (4 O), Ga at 1.88 Å (4 O)", "Bader_charge_e": 0.66}], "H's_wavenumbers_cm⁻¹": [2616, 1349, 903], "film's_change": {"furthest_move": "O by 0.64 Å", "move_over_0.5_Å": "1 O", "bonds_broken": "1 Ga–O"}, "atoms_within_3.5_Å_xyz": "H 0.00 0.00 0.00; O 0.64 -0.30 -0.74; O -1.22 0.52 0.90; Ga 2.03 -1.45 -0.21; Ga 0.04 -0.12 -2.50; Ga -2.31 0.89 -0.50; O -1.26 1.19 -2.15; O 1.37 -2.14 1.38; O 2.41 1.12 1.13; Ga 1.86 2.36 -0.10; O -2.66 -0.83 -1.19; Ga -1.55 0.53 2.69; O 0.17 3.14 -0.21; O -1.37 -2.79 1.08; O 1.76 2.18 -1.95; Ga -2.32 -2.53 -0.52", "formation_energy_eV": {"r²SCAN": -0.82, "HSE06": -0.67, "DD-PBE0": -0.25, "HISS": -0.35, "HSE06, relaxed": -0.64}}], "lowest_H⁻_at_charge_−1,_from_167_starts": [{"hydrogen_is": "H on metal", "hydrogen": [{"nearest_O_Å": 2.308, "its_metals": "Ga at 1.52 Å (3 O), Ga at 1.89 Å (4 O)", "Bader_charge_e": -0.42}], "H's_wavenumbers_cm⁻¹": [2132, 951, 632], "film's_change": {"furthest_move": "O by 0.94 Å", "move_over_0.5_Å": "1 O", "bonds_broken": "1 Ga–O", "bonds_made": "1 In–O and 1 Ga–O"}, "atoms_within_3.5_Å_xyz": "H 0.00 0.00 0.00; Ga 1.24 0.03 -0.88; Ga -0.90 -1.52 0.68; O -0.58 -0.27 2.22; O -2.17 -0.88 -0.49; O 1.78 1.80 -0.53; O 0.30 -2.61 -0.20; O -1.12 1.99 -1.42; O -0.36 2.36 1.38; O 0.67 -0.02 -2.69; Ga 0.12 2.82 -0.32; In -1.63 0.06 -2.46; O 2.36 -0.18 1.78; O 2.59 -1.15 -1.01; Ga -1.82 1.37 2.12; Ga 1.06 -0.49 3.06", "formation_energy_eV": {"r²SCAN": 0.65, "HSE06": 0.48, "DD-PBE0": 0.02, "HISS": 0.05, "HSE06, relaxed": 0.45}}, {"hydrogen_is": "H on metal", "hydrogen": [{"nearest_O_Å": 2.404, "its_metals": "Ga at 1.55 Å (3 O)", "Bader_charge_e": -0.42}], "H's_wavenumbers_cm⁻¹": [1994, 657, 583], "film's_change": {"furthest_move": "O by 2.37 Å", "move_over_0.5_Å": "4 O and 1 Ga", "bonds_broken": "1 In–O and 3 Ga–O", "bonds_made": "2 In–O and 3 Ga–O"}, "atoms_within_3.5_Å_xyz": "H 0.00 0.00 0.00; Ga 1.39 -0.50 0.45; Ga -1.71 1.57 -0.63; O -2.38 0.12 0.33; Ga -1.78 -1.57 0.71; O -0.13 2.25 -1.30; O 2.64 -0.23 -0.91; O 1.72 -0.16 2.25; O -1.19 -2.48 -0.75; O 1.52 -2.33 0.79; O -0.23 -0.19 -2.96; Ga -0.81 -1.83 -2.44; O -1.05 -2.00 2.32; O -1.54 2.79 0.81; O 2.31 2.44 0.38; O -0.88 0.92 3.20", "formation_energy_eV": {"r²SCAN": 0.88, "HSE06": 0.77, "DD-PBE0": 0.34, "HISS": 0.47, "HSE06, relaxed": 0.74}}], "level_(+1/−1)_with_H⁻_alone_at_−1,_from_the_conduction_edge_eV": {"r²SCAN": 0.78, "HSE06": 0.61, "DD-PBE0": 0.17, "HISS": 0.23, "HSE06, relaxed": 0.58}, "methods_agree_on_its_sign": true, "lowest_hydroxyls_beside_two_trapped_electrons_at_charge_−1,_from_380_starts": [{"hydrogen_is": "a hydroxyl", "hydrogen": [{"nearest_O_Å": 1.033, "next_O_Å": 1.45, "between_those_O_Å": 2.49, "nearest_O's_metals": "Ga at 2.06 Å (6 O), Ga at 2.08 Å (4 O), In at 2.23 Å (6 O)", "Bader_charge_e": 0.62}], "trapped_electrons": {"of_the_highest_filled_level": "Ga with 3 O has 25% (and gains 0.70 e), Ga with 4 O has 16% (and gains 0.44 e)", "closest_of_those_metals": "Ga–Ga at 2.46 Å, against 3.06 in the perfect film"}, "H's_wavenumbers_cm⁻¹": [2378, 1315, 1212], "film's_change": {"furthest_move": "O by 1.30 Å", "move_over_0.5_Å": "1 O", "bonds_broken": "1 Ga–O", "bonds_made": "1 In–O and 2 Ga–O"}, "atoms_within_3.5_Å_xyz": "H 0.00 0.00 0.00; O 0.16 0.79 -0.65; O -0.21 -1.11 0.91; In 1.42 -0.30 2.04; In -0.95 -0.15 -2.33; Ga 2.11 0.58 -1.28; O -1.66 1.35 1.43; Ga -0.81 2.45 0.13; In -2.31 -0.63 1.10; O -2.53 -0.17 -1.03; O 2.67 0.65 0.60; O 2.25 -1.37 -1.19; In 0.58 -2.90 0.09; O -0.23 -2.19 -2.00; O 1.07 0.30 -3.05", "formation_energy_eV": {"r²SCAN": 0.23, "HSE06": 0.02, "DD-PBE0": -0.4, "HISS": -0.24, "HSE06, relaxed": -0.01}}], "that_level_with_the_lower_of_H⁻_and_a_hydroxyl_beside_two_trapped_electrons_eV": {"r²SCAN": 0.57, "HSE06": 0.38, "DD-PBE0": -0.04, "HISS": 0.09, "HSE06, relaxed": 0.35}, "methods_agree_on_that_one's_sign": false, "notes": ["The defect was undone at 73 minima of charge +1, and the film gained under 0.05 eV at each."], "run_times": ["rough r²SCAN relaxations of a search, in our DFT code, 185 runs (180 to 181 atoms): 148 to 3,484 s each on 4 vCPUs (AMD EPYC, Intel Xeon).", "r²SCAN single points at the search's sites, with the search for lower states, in our DFT code (181 atoms): 109 s on one H100.", "r²SCAN single points at the search's sites, with the search for lower states, in our DFT code, 4 runs (181 atoms): 2,089 to 9,538 s each on 8 vCPUs (Intel Xeon).", "r²SCAN relaxation and single point, in our DFT code, 11 runs (180 to 181 atoms): 179 to 379 s each on 8 vCPUs (AMD EPYC, Intel Xeon).", "single points in HSE06, DD-PBE0, HISS, with the search for lower states, in our DFT code, 16 runs (181 atoms): 40 to 67 s each on one H100.", "HSE06 relaxation and single point, in our DFT code, 7 runs (180 to 181 atoms): 24 to 35 s each on one H100.", "single points in HSE06, DD-PBE0, HISS, with the search for lower states, in our DFT code, 12 runs (180 to 181 atoms): 802 to 2,669 s each on 16 vCPUs (AMD EPYC, Intel Xeon).", "single points in r²SCAN, HSE06, DD-PBE0, HISS, with the search for lower states, in our DFT code (180 atoms): 3,346 s on 32 vCPUs (AMD EPYC).", "single points in HSE06, with the search for lower states, in our DFT code (180 atoms): 42 s on one H100.", "HSE06 relaxation and single point, in our DFT code, 4 runs (181 atoms): 568 to 1,667 s each on 16 vCPUs (AMD EPYC, Intel Xeon).", "the whole cell's rough r²SCAN force constants, by finite differences, in our DFT code, 12 runs (181 atoms): 8,213 to 22,207 s each on 4 vCPUs (AMD EPYC, Intel Xeon).", "the whole cell's rough r²SCAN force constants, by finite differences, in our DFT code, 12 runs (181 atoms): 143 to 192 s each on one H100.", "r²SCAN saddle search and single point, in our DFT code, 17 runs (181 atoms): 229 to 542 s each on 8 vCPUs (AMD EPYC, AMD EPYC 9755, Intel Xeon).", "HSE06 saddle search and single point, in our DFT code, 12 runs (181 atoms): 29 to 53 s each on one H100.", "HSE06 saddle search and single point, in our DFT code, 5 runs (181 atoms): 991 to 2,165 s each on 16 vCPUs (AMD EPYC, Intel Xeon).", "the molecule H₂ in each method, in our DFT code (2 atoms): 43 s on one H200.", "r²SCAN force constants by finite differences, in our DFT code, 10 runs (181 atoms): 331 to 1,286 s each on 8 vCPUs (AMD EPYC, AMD EPYC 9755, Intel Xeon)."]}